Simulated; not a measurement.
{"subject": "2H-MoSe₂ with Tc on 4.17% of the Mo sites (6.7×10²⁰ cm⁻³)", "series": ["Dopants on 4.17% of the Mo sites of 2H-MoSe₂ (6.7×10²⁰ cm⁻³)", "Tc on Mo in 2H-MoSe₂"], "host": {"name": "2H-MoSe₂", "space_group": "P6_3/mmc", "conventional_vectors_ang": {"a": [3.305, 0.0, 0.0], "b": [-1.653, 2.863, 0.0], "c": [0.0, 0.0, 13.093]}, "about": "Its lattice was relaxed beforehand in our DFT code, with r²SCAN+rVV10. It's the bulk layered crystal, and not a monolayer. Where the cell has several layers, only one holds a dopant.", "conduction_edge_at": "0.54 of the way from Γ to K", "valence_edge_at": "Γ"}, "cell": {"about": "One neutral dopant in a periodic cell with the undoped lattice, so the dopants form an ordered array, all of them substitutional, with no pairs, clusters or compensating defects. It doesn't show whether so much can be dissolved, or how much of it would be active in a real sample. In particular, one neutral dopant can't form a negative DX centre by taking another's electron.", "formula": "Mo23Se48Tc", "nearest_dopants_apart_ang": 11.4, "vectors_ang": [[9.916, -5.725, 0.0], [0.0, -11.45, 0.0], [0.0, 0.0, -13.093]]}, "structure": {"method": "r²SCAN+rVV10 in VASP 6.6.1 (our patched build), on a k-mesh of 3×3×3, through Γ, with our own optimiser. PBEsol first relaxed 6 starts with no symmetry in a cell of 72 atoms: the dopant on its site, with its neighbours moved out or in, with a bond broken in either of two ways, and shaken. r²SCAN+rVV10 then relaxed the lowest few there, each with the symmetry that it nearly had, and the best once more with no symmetry and a bond stretched. A form with less symmetry is taken only if it's lower by about 0.03 eV. In r²SCAN+rVV10, a dopant whose valence differs from the replaced atom's began with a moment, and unless one is given lost it, or was lower without it. A hybrid's own relaxation, which wasn't run, might trap a carrier that this leaves free.", "site": "Mo site, beside 6 Se", "point_group": "mm2", "keeps_the_site's_symmetry": false, "dopant's_move_ang": 0.15, "bonds_ang": ["Se 2.472", "Se 2.472", "Se 2.525", "Se 2.525", "Se 2.525", "Se 2.525"], "moment_bohr_magnetons": 1.0, "the_replaced_atom's_bonds_ang": ["Se 2.530", "Se 2.530", "Se 2.530", "Se 2.530", "Se 2.530", "Se 2.530"], "atoms_near_the_dopant_ang": ["Tc 0.000 0.000 0.000", "Se 1.570 -0.907 1.681", "Se 1.570 -0.907 -1.681", "Se -1.746 -0.841 1.619", "Se -1.746 -0.841 -1.619", "Se -0.145 1.932 1.619", "Se -0.145 1.932 -1.619", "Mo 1.547 -2.790 0.000", "Mo 3.190 0.055 0.000", "Mo 1.525 2.921 0.000", "Mo -1.767 -2.781 0.000", "Mo -3.479 0.100 0.000", "Mo -1.826 2.963 0.000", "Se 3.182 1.974 1.658", "Se 3.182 1.974 -1.658", "Se -0.118 -3.742 1.658", "Se -0.118 -3.742 -1.658"], "other_forms": [{"energy_over_it_eV": 0.06, "site": "Mo site, beside 6 Se", "point_group": "-6m2", "keeps_the_site's_symmetry": true, "dopant's_move_ang": 0.0, "bonds_ang": ["Se 2.506", "Se 2.506", "Se 2.506", "Se 2.506", "Se 2.506", "Se 2.506"], "moment_bohr_magnetons": 0.81}, {"energy_over_it_eV": 0.08, "site": "Mo site, beside 6 Se", "point_group": "-6m2", "keeps_the_site's_symmetry": true, "dopant's_move_ang": 0.0, "bonds_ang": ["Se 2.508", "Se 2.508", "Se 2.508", "Se 2.508", "Se 2.508", "Se 2.508"]}], "notes": ["Another site or form lies close, and the other methods might prefer it."]}, "lattice_strain": {"method": "r²SCAN+rVV10 in VASP 6.6.1 (our patched build): the doped cell's stress, less the undoped cell's and corrected for the plane waves' cutoff and the forces left on its atoms, over the host's stiffness. This is the strain that would free the cell, to first order, averaged over the dopant's orientations. It includes the free carriers' own effect. The bands below are at the undoped lattice, and the gap's further change is the undoped host's under this strain, in r²SCAN+rVV10.", "known_error": "Against measured lattices, for 17 dopants in Si, Ge, diamond, GaAs, GaSb and two oxides, the median error in the strain over the dopants' density was 0.25 Å³, or 9%, with every sign right, which passed our check. In those oxides, Nb's in SrTiO₃ was 1% too large, and Sn's in In₂O₃ 37% too small. It has no layered host.", "mean_linear_strain_percent": -0.004, "by_axis_percent": {"across c": 0.028, "along c": -0.066}, "linear_strain_over_the_dopants'_density_ang3": -0.05, "gap's_further_change_eV": -0.004}, "bands": {"method": "Each method is a self-consistent run in VASP 6.6.1 (our patched build) on the structure above, with a Gaussian smearing of 0.08 eV and no spin–orbit coupling. Our own script unfolds its orbitals by projecting them on the host's Bloch states. A doped cell's band edge is where most of the weight of the host's edge state has gone, so the dopant's own states may lie in the gap beyond it. Where the dopant splits degenerate states, an edge or valley is the mean of those that fold onto one k-point of the cell. Changes are from the same cell with no dopant, and an edge's own shift is against the mean potential at the cores of the host's atoms beyond the dopant's neighbours. A share on an atom is that of the weight within all the atoms' spheres. Carriers count as free where over half of their orbital (or 35%, if that gives a whole number of them) lies on the host's few states nearest the edge, or nearly all on its nearest dozen, and the edge itself holds some. Two filled orbitals that share one such state evenly count as one. The plane waves reach 430 eV, with the PAW files Mo_sv, Se_GW and Tc_sv. Levels are from the doped cell's valence edge, and their ranges are over the k-points that were run. The dopant's own are the states with over a quarter of their weight on it, within the energies that were looked at. For these levels, an edge that isn't well defined is taken as the undoped cell's, aligned by the potential at the cores, or, in a cell with no free carriers or partly filled band, as its lowest empty level, if that is higher.", "known_error": "Which of a dopant's carriers are bound, and its own levels, weren't checked against measurements, and one dopant in a cell can't be a mixture of charge states. Mo on 6.25% of In₂O₃'s In sites has no free electrons here in HSE06, though measured Mo-doped films have 2 to 5×10²⁰ cm⁻³. In our tests on F in ZnO and Al in Si, a cutoff of 620 eV with finer grids moved the meta-GGAs' change of gap, Fermi level and mass by at most 1%. For Al in 54 atoms of Si, a finer k-mesh moved HSE06's by 3%, 1% and under 1%. The array's shape matters. For 147 dopants in two shapes of cell, scaled to one concentration, r²SCAN's change of gap differed by a median of 0.012 eV (28% of it), and for one in ten by over 0.04 eV, or more than its own size. ", "r²SCAN, a meta-GGA": {"k_mesh": "3×3×3, through Γ", "spin": "It was started with a moment, and the array's moments are all parallel. An edge's level is the two spins' mean.", "outcome": "It gives no free carriers.", "moment_bohr_magnetons": {"cell": 1.0, "in_the_dopant's_sphere": 0.5, "in_its_neighbours'": 0.06}, "undoped_gap_eV": 0.998, "gap_change_eV": -0.006, "conduction_edge": {"shift_eV": -0.031, "weight_kept_percent": 64, "on_the_dopant_percent": 8.2, "split_in_the_minority_spin_between": [{"shift_eV": -0.071, "weight_percent": 56}, {"shift_eV": 0.027, "weight_percent": 30}, {"shift_eV": 0.147, "weight_percent": 8}], "minority_spin_over_majority_eV": -0.058}, "valence_edge": {"shift_eV": -0.026, "weight_kept_percent": 96, "on_the_dopant_percent": 3.7, "minority_spin_over_majority_eV": 0.049}, "gap_between_the_cell's_filled_and_empty_bands_at_the_k_points_run_eV": 0.212, "next_valleys": [{"band": "conduction", "at": "0.25 of the way from K to H", "from_the_edge_when_undoped_eV": 0.179, "change_eV": 0.004}, {"band": "valence", "at": "K", "from_the_edge_when_undoped_eV": 0.322, "change_eV": -0.006}], "impurity_bands_in_the_gap": [{"spin": "majority", "mean_eV": 0.66, "range_eV": [0.5, 0.73], "filled_percent": 100, "on_the_dopant_percent": 28, "on_its_neighbours_percent": 14, "can_hold_electrons": 1}], "dopant's_own_levels": [{"shell": "d", "lies": "in the gap", "spin": "majority", "mean_eV": 0.66, "range_eV": [0.54, 0.73], "filled_percent": 100, "on_the_dopant_percent": 28}], "energies_looked_at_eV": [-1.2, 1.9], "notes": ["The cell's own gap is narrower than that between these edges, since other states lie between them."]}, "TASK, a meta-GGA made for band gaps": {"k_mesh": "3×3×3, through Γ", "spin": "It was started with a moment, and the array's moments are all parallel. An edge's level is the two spins' mean.", "outcome": "It gives no free carriers.", "moment_bohr_magnetons": {"cell": 1.0, "in_the_dopant's_sphere": 0.58, "in_its_neighbours'": 0.02}, "undoped_gap_eV": 1.223, "conduction_edge": {"note": "It isn't well defined, since the dopant spreads its weight over levels that lie well apart.", "split_in_the_minority_spin_between": [{"shift_eV": -0.136, "weight_percent": 26}, {"shift_eV": -0.035, "weight_percent": 24}, {"shift_eV": 0.057, "weight_percent": 42}]}, "valence_edge": {"shift_eV": -0.025, "weight_kept_percent": 97, "on_the_dopant_percent": 3.7, "minority_spin_over_majority_eV": 0.049}, "gap_between_the_cell's_filled_and_empty_bands_at_the_k_points_run_eV": 0.267, "next_valleys": [{"band": "conduction", "at": "0.25 of the way from K to H", "from_the_edge_when_undoped_eV": 0.033, "change_eV": null}, {"band": "valence", "at": "K", "from_the_edge_when_undoped_eV": 0.329, "change_eV": -0.005}], "impurity_bands_in_the_gap": [{"spin": "majority", "mean_eV": 0.75, "range_eV": [0.6, 0.82], "filled_percent": 100, "on_the_dopant_percent": 29, "on_its_neighbours_percent": 14, "can_hold_electrons": 1}], "dopant's_own_levels": [{"shell": "d", "lies": "in the gap", "spin": "majority", "mean_eV": 0.75, "range_eV": [0.6, 0.82], "filled_percent": 100, "on_the_dopant_percent": 29}], "energies_looked_at_eV": [-1.2, 2.1]}, "LAK, a meta-GGA made for gaps and bonding": {"k_mesh": "3×3×3, through Γ", "spin": "It was started with a moment, and the array's moments are all parallel. An edge's level is the two spins' mean.", "outcome": "It gives no free carriers.", "moment_bohr_magnetons": {"cell": 1.0, "in_the_dopant's_sphere": 0.55, "in_its_neighbours'": 0.07}, "undoped_gap_eV": 1.063, "gap_change_eV": -0.003, "conduction_edge": {"shift_eV": -0.029, "weight_kept_percent": 67, "on_the_dopant_percent": 7.4, "split_in_the_minority_spin_between": [{"shift_eV": -0.036, "weight_percent": 85}, {"shift_eV": 0.152, "weight_percent": 9}], "minority_spin_over_majority_eV": -0.052}, "valence_edge": {"shift_eV": -0.026, "weight_kept_percent": 95, "on_the_dopant_percent": 4.0, "minority_spin_over_majority_eV": 0.059}, "gap_between_the_cell's_filled_and_empty_bands_at_the_k_points_run_eV": 0.337, "next_valleys": [{"band": "conduction", "at": "0.25 of the way from K to H", "from_the_edge_when_undoped_eV": 0.172, "change_eV": -0.002}, {"band": "valence", "at": "K", "from_the_edge_when_undoped_eV": 0.313, "change_eV": -0.006}], "impurity_bands_in_the_gap": [{"spin": "majority", "mean_eV": 0.59, "range_eV": [0.45, 0.66], "filled_percent": 100, "on_the_dopant_percent": 28, "on_its_neighbours_percent": 14, "can_hold_electrons": 1}], "dopant's_own_levels": [{"shell": "d", "lies": "in the gap", "spin": "majority", "mean_eV": 0.6, "range_eV": [0.49, 0.66], "filled_percent": 100, "on_the_dopant_percent": 28}], "energies_looked_at_eV": [-1.2, 2.0], "notes": ["The cell's own gap is narrower than that between these edges, since other states lie between them."]}, "no_result": {"HSE06": "It wasn't run in this cell."}, "agreement": "The methods agree on the number of free carriers. At the undoped lattice the gap changes by no more than 0.01 eV in r²SCAN and LAK."}, "run_times": ["PBEsol relaxation of a doped cell in VASP, 6 runs (72 atoms): 438 to 1,112 s each on 16 vCPUs (AMD EPYC).", "r²SCAN+rVV10 relaxation of a doped cell in VASP, 4 runs (72 atoms): 1,746 to 5,734 s each on 32 vCPUs (AMD EPYC, Intel Xeon).", "r²SCAN bands of the doped cell in VASP (72 atoms): 2,127 s on 32 vCPUs (Intel Xeon).", "r²SCAN bands of the undoped cell in VASP (72 atoms): 1,187 s on 32 vCPUs (Intel Xeon).", "TASK bands of the doped cell in VASP (72 atoms): 1,444 s on 32 vCPUs (AMD EPYC).", "TASK bands of the undoped cell in VASP (72 atoms): 847 s on 32 vCPUs (AMD EPYC).", "LAK bands of the doped cell in VASP (72 atoms): 1,789 s on 32 vCPUs (AMD EPYC).", "LAK bands of the undoped cell in VASP (72 atoms): 827 s on 32 vCPUs (Intel Xeon).", "r²SCAN+rVV10 stress of the doped cell in VASP (72 atoms): 5,274 s on 32 vCPUs (AMD EPYC).", "r²SCAN+rVV10 stress of the undoped cell in VASP (72 atoms): 1,005 s on 32 vCPUs (AMD EPYC)."]}